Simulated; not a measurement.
{"formula": "C8H19N2O2PS2", "space_group": "P-1", "property": "Bader charges", "method": {"name": "r²SCAN+rVV10, with Bader's analysis of the density", "program": "our DFT code", "known_error": "In our tests on over 100 crystals, our DFT code's and VASP's mean charges of an element differed by 0.01 e in the median, and by about 0.3 e at most, in perchlorates, where our DFT code's match a calculation with all the electrons."}, "notes": ["Sites are numbered by element in the order of the structure's list, and are given only where an element's atoms differ by 0.05 e or more.", "A Bader charge is not an oxidation state: in a salt it's usually smaller, and in an alloy it also counts how the atoms share the space.", "Our own script averages the atoms' charges, and gives any maximum of the density on a bond between two like atoms of a non-metal or metalloid to those atoms.", "The remaining notes are on the crystal's structure and ground state.", "In a crystal of molecules, the gap in r²SCAN+rVV10 was typically 35 to 45% narrower than by G₀W₀ in our tests."], "structure": {"cell": {"a": 7.188, "b": 9.75, "c": 9.916, "alpha": 80.1, "beta": 77.78, "gamma": 70.95}, "sites": [["C", "2i", 0.0487, 0.4774, 0.1944], ["C", "2i", 0.142, -0.0031, 0.3304], ["C", "2i", 0.1363, 0.8469, 0.3158], ["C", "2i", 0.1539, 0.45, 0.7265], ["C", "2i", 0.2066, 0.5384, 0.5918], ["C", "2i", 0.3406, 0.7366, 0.2953], ["C", "2i", 0.3875, 0.6891, 0.9118], ["C", "2i", 0.3874, 0.8955, 0.7311], ["H", "2i", -0.0064, 0.0766, 0.3373], ["H", "2i", 0.0394, 0.8092, 0.405], ["H", "2i", 0.0514, 0.3715, 0.1703], ["H", "2i", 0.0816, 0.5425, 0.0964], ["H", "2i", 0.0874, 0.5681, 0.5299], ["H", "2i", 0.1646, 0.4579, 0.2571], ["H", "2i", 0.2011, -0.0082, 0.4247], ["H", "2i", 0.2263, 0.6384, 0.6137], ["H", "2i", 0.2403, 0.0339, 0.2425], ["H", "2i", 0.2687, 0.4244, 0.7916], ["H", "2i", 0.2532, 0.9136, 0.9317], ["H", "2i", 0.2993, 0.6769, 1.0142], ["H", "2i", 0.3317, 0.6286, 0.2874], ["H", "2i", 0.345, 0.4777, 0.5312], ["H", "2i", 0.3809, 0.0812, 0.599], ["H", "2i", 0.36, 0.6247, 0.8427], ["H", "2i", 0.414, 0.7293, 0.3832], ["H", "2i", 0.4306, 0.7721, 0.2007], ["H", "2i", 0.4538, 0.35, 0.0804], ["P", "2i", 0.1589, 0.17, 0.7961], ["O", "2i", 0.0509, 0.8552, 0.1899], ["O", "2i", 0.159, 0.3091, 0.688], ["N", "2i", 0.3217, 0.0439, 0.6971], ["N", "2i", 0.3274, 0.8425, 0.8602], ["S", "2i", 0.2187, 0.1658, 0.9771], ["S", "2i", 0.4631, 0.2128, 0.3894]], "relaxed_in": "r²SCAN+rVV10", "starting_structure": "a measured one from the Crystallography Open Database"}, "values": {"mean_charges_e": {"C": 0.24, "H": 0.08, "P": 3.34, "O": -1.37, "N": -1.45, "S": -0.57}, "charges_of_unlike_sites_e": {"C1": -0.04, "C2": -0.01, "C3": 0.42, "C4": 0.43, "C5": -0.02, "C6": -0.03, "C7": 0.36, "C8": 0.8, "H1": 0.02, "H2": 0.04, "H3": 0.04, "H4": 0.02, "H5": 0.02, "H6": 0.04, "H7": 0.03, "H8": 0.03, "H9": 0.04, "H10": 0.04, "H11": 0.46, "H12": 0.06, "H13": 0.01, "H14": 0.03, "H15": 0.49, "H16": 0.04, "H17": 0.04, "H18": 0.03, "H19": 0.05, "N1": -1.62, "N2": -1.29, "S1": -1.07, "S2": -0.07}, "mean_basin_volumes_Å3": {"C": 8.7, "H": 6.4, "P": 4.4, "O": 13.8, "N": 14.0, "S": 33.4}}, "ground_state": {"method": "r²SCAN+rVV10", "program": "our DFT code", "energy_above_hull_meV_per_atom": 116, "magnetic_order": "none"}, "notes_on_the_results": {"notes": ["The remaining notes are on the crystal's structure and ground state.", "Its volume ends 6% smaller than in the measured structure from which it began. The calculation leaves out thermal and zero-point expansion."]}, "run_times": {"this_property": ["Our DFT code, r²SCAN+rVV10 single point with Bader charges (68 atoms, 72 k-points): 59 s on 16 vCPUs (Intel Xeon)."]}}